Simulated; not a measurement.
{"formula": "Sr5Pt2Au", "space_group": "I4/mcm", "property": "orbital make-up of the electronic states", "method": {"name": "r²SCAN, with Löwdin's projections of the states", "program": "our DFT code", "known_error": "In our tests on 61 crystals, our DFT code and VASP agreed within 0.05 eV on a centre and 1 point on a share nine times in ten, but another choice of orbitals often changes a share by 10 to 60% of itself, and typically moves a centre by 0.1 eV, or by 0.3 for an early metal's d and 0.7 for a metal's p."}, "notes": ["Our DFT code projects the states on free atoms' orbitals, made orthogonal by Löwdin's method, and our own script averages over energy, so counts and shares are approximate.", "A shell's centre is the mean energy of the middle 80% of its filled states, over all its element's atoms, and its marks are the means around their 10% and 90% points. Its count includes its share of the bonds, so a formally empty shell has one too.", "Energies are from the Fermi level, and states are counted down to −12 eV. A shell may have gaps between its marks, so its centre is a mean and needn't be a level. Weight in a distant band can pull a mark far out, and the centre too.", "Densities of states are of both spins, and are converged to about 5%, except beside narrow peaks and in dips. Those at the Fermi level are averaged over about 0.1 eV, so beside a steep edge they take in its tail.", "The rest of the states lies in shells that aren't named, such as most elements' outer s, or in no orbital, as between the atoms. Most metals' empty p shells aren't projected on, so their neighbours' counts and shares take in part of that weight.", "The empty d shell of Sr is projected on for the shares, and not for the counts.", "The d shell of Sr is wide enough to take in part of the neighbours' states, so its weight at the Fermi level can be too high.", "These states are calculated without spin–orbit coupling, which would split Au 5d and Pt 5d."], "values": {"filled_shells": {"Pt 5d": {"electrons_per_atom": 9.5, "centre_eV": -2.92, "lower_mark_eV": -3.6, "upper_mark_eV": -2.0}, "Au 5d": {"electrons_per_atom": 9.9, "centre_eV": -4.39, "lower_mark_eV": -4.4, "upper_mark_eV": -4.3}}, "states_at_the_fermi_level_per_eV_per_atom": 0.58, "mean_states_per_eV_per_atom_in_ranges_from_the_fermi_level": {"−1.5 to 0 eV": 0.4, "−0.3 to 0 eV": 0.47, "0 to 0.3 eV": 0.51, "0 to 1.5 eV": 0.87}, "shares_at_the_fermi_level_percent": {"Sr 4d": 58, "Pt 5d": 5, "Au 5d": 1, "the rest": 37}, "states_at_the_fermi_level_per_eV_per_atom_of_its_element": {"Sr 4d": 0.54, "Pt 5d": 0.12, "Au 5d": 0.038}}, "structure": {"cell": {"a": 8.112, "c": 15.229}, "sites": [["Sr", "4c", 0, 0, 0], ["Sr", "16l", 0.1721, 0.6721, 0.1362], ["Pt", "8h", 0.3776, 0.8776, 0], ["Au", "4a", 0, 0, 0.25]], "relaxed_in": "r²SCAN", "starting_structure": "a calculated one from the Alexandria database"}, "ground_state": {"method": "r²SCAN", "program": "our DFT code", "energy_above_hull_meV_per_atom": 0, "magnetic_order": "none"}, "notes_on_the_results": {"notes": ["Within 1.5 eV of the Fermi level the density of states, per eV and atom and averaged over about 0.1 eV, is highest (1.42) at +1.30 eV. Within 1.5 eV of the Fermi level it is lowest (0.16) at −0.95 eV."]}, "run_times": {"this_property": ["Our DFT code, r²SCAN single point with density of states, 2 runs (16 atoms, 5×5×5 k-mesh, 9×9×9 k-mesh for the density of states): 40 to 41 s each on 16 vCPUs (AMD EPYC).", "Of these, the runs added for the analysis of the shells (methods run: r²SCAN) used 11 vCPU-minutes.", "Of these, the runs added for the analysis of the Fermi level (methods run: r²SCAN) used 11 vCPU-minutes.", "A calculation may also rest on runs that weren't added for it."]}}